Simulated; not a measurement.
{"formula": "Si", "space_group": "Fd-3m", "property": "point defect", "of": {"defect": "interstitial Mn"}, "method": {"name": "HSE06 supercell at one k-point, with the atoms relaxed from where r²SCAN left them after a search in PBEsol, and corrected for its size, with r²SCAN's changes of energy in a larger supercell of 128 atoms", "program": "VASP 6.6.1, with our DFT code for the band gap and the permittivities, our DFT code for the step to the valence-band top, and pydefect 0.10.1 for the correction", "known_error": "Twelve levels of V to Ni in five semiconductors, none an oxide or halide, lay 0.2 eV too near the valence band on average and up to 0.75; those tests had no larger supercell and no relaxation in the hybrid. This method failed a later check on impurities of many sorts, though it would have passed without the cases in Ge. It missed 11 of 52 measured levels, and we allowed at most a fifth. With each missed one put at a band edge, it was off by 17% of the gap on average, and a guess of mid-gap by 24%. That leaves out 54 more, which it hadn't settled or hadn't been run for. Of the 33 in hosts other than Ge it missed 2, and was off by 9%, against that guess's 24%. Any check of this hybrid's levels against measurement, here or in the notes, used r²SCAN's step from the supercell's highest filled level to the valence-band top. None was repeated with the hybrid's own step, which is used here. That step is calculated in our DFT code, and is taken to be the same in VASP."}, "notes": ["Where Mn has a partly filled d or f shell, its levels are less sure, since its starting structures and spins come from semilocal functionals, and a hybrid too can misplace such a shell.", "Only its likeliest places were calculated, so a lower one may have been missed. Only the nearest neighbours are listed, so longer bonds may be left out."], "structure": {"origin_choice": 2, "cell": {"a": 5.444}, "sites": [["Si", "8a", 0.125, 0.125, 0.125]], "relaxed_in": "r²SCAN", "starting_structure": "a measured one from the Crystallography Open Database"}, "values": {"host_band_gap_eV": 1.15, "stable_charges": [2, 1, 0], "transition_levels": [{"charges": "+2/+1", "above_valence_band_eV": 0.4, "below_conduction_band_eV": 0.75}, {"charges": "+1/0", "above_valence_band_eV": 0.95, "below_conduction_band_eV": 0.19}], "capture_of_a_carrier": {"charge_before": 2, "captures": "electron", "zero_phonon_line_eV": 0.75, "relaxation_energy_eV": 0.08, "mean_phonon_energy_meV": 38, "huang_rhys_factor": null, "classical_barrier_to_nonradiative_capture_eV": null, "emission_peak_if_radiative_eV": 0.66, "emission_width_at_300_K_eV": 0.17}}, "measured": ["Measured on Si (Fd-3m): defect level above the valence band 0.25 eV (for Mn, double donor (+/++), interstitial).", "Measured on Si (Fd-3m): defect level above the valence band 0.25 eV (for Mn, double donor, +/++, interstitial).", "Measured on Si (Fd-3m): defect level above the valence band 0.75 eV (for Mn, donor (0/+), interstitial).", "Measured on Si (Fd-3m): defect level above the valence band 0.25 eV (for Mn, double donor +/++, interstitial).", "Measured on Si (Fd-3m): defect level above the valence band 0.24 eV (for Mn, double donor, +/++, interstitial, ionization enthalpy).", "Measured on Si (Fd-3m): defect level above the valence band 0.26 eV (for Mn, donor, ++/+, interstitial).", "Measured on Si (Fd-3m): defect level above the valence band 0.27 eV (for Mn, double donor, interstitial, activation energy).", "Measured on Si (Fd-3m): defect level below the conduction band 0.42 eV (for Mn, donor, 0/+, interstitial).", "Measured on Si (Fd-3m): defect level below the conduction band 0.42 eV (for Mn, donor, interstitial)."], "ground_state": {"method": "r²SCAN", "program": "our DFT code", "energy_above_hull_meV_per_atom": 0, "magnetic_order": "none"}, "notes_on_the_results": {"notes": ["Charges from +3 to −1 were calculated, in a supercell of 54 atoms whose images lie 11.5 Å apart. There, at one mean-value k-point, away from Γ, VASP relaxed 18 defect structures with PBEsol, and then, with r²SCAN, the best at each charge that the defect held. A relaxation stops, often at its first step in the second functional, once it is predicted to gain under 4 meV more in the first or 8 meV in the second, and that gain is counted. One that runs out of steps may have up to 50 meV left. The size correction (after Kumagai and Oba) uses a static permittivity of 11.7.", "VASP then relaxed the perfect cell and six of the defect's structures in HSE06, on the same lattice. The perfect cell's atoms hardly moved. The valence-band top is the perfect cell's highest level, moved by HSE06's own step from its k-point to the true top, and the gap of 1.1 eV is HSE06's by our DFT code. The step from the perfect cell's highest filled level to the valence-band top is 0.23 eV, by two HSE06 runs in our DFT code on r²SCAN's structures: the perfect supercell at its one k-point, and the crystal's own cell on a k-mesh. Having only one k-point shifts that level, usually downwards through the exact exchange, and counting the step from it cancels that error.", "With r²SCAN, VASP also relaxed the states that are stable or nearly so in a larger supercell, of 128 atoms whose images lie 15.4 Å apart, and corrected them likewise. That changed their energies by −0.07 eV at +2, 0.00 eV at +1, +0.02 eV at 0 and −0.06 eV at −1. HSE06 wasn't run in that cell, and its energies at those charges are given the same changes.", "As the Fermi level rises through the gap, the defect's charge goes from +2 to +1, then 0. (+2/+1) lies 0.40 eV above the valence-band top and 0.75 eV below the conduction-band bottom. (+1/0) lies 0.95 eV above the valence-band top and 0.19 eV below the conduction-band bottom. No negative state was found to be stable in the gap (though the crossing (0/−1) lies only 0.24 eV inside the conduction band).", "Counting from the valence-band top, the study from r²SCAN's energies, in the same gap, has (+2/+1) at 0.26 eV; (+1/0) at 0.75 eV.", "At a charge of +2, with five unpaired electrons and 94% of the atoms' spin on one Mn, it has 10 Si at 2.46 to 2.79 Å. At a charge of +1, with four unpaired electrons and 95% of the atoms' spin on one Mn, it has 10 Si at 2.40 to 2.81 Å. At a charge of 0, with three unpaired electrons and 96% of the atoms' spin on one Mn, it has 10 Si at 2.39 to 2.80 Å.", "In HSE06 some of the charge is in a band at a charge of +3, so that state is left out.", "The defect's own relaxation in HSE06 gained 0.02 eV at +2, 0.02 eV at +1, 0.01 eV at 0 and 0.02 eV at −1.", "At a charge of +2 the defect can capture an electron from the conduction-band bottom, which frees 0.75 eV. The atoms then move, by 0.9 amu^½ Å in mass-weighted distance, and give 0.08 eV to phonons, so the emission peaks at 0.66 eV. By the forces that set off that motion, the phonons' mean energy is 38 meV. That makes the band 0.13 eV wide at half its height in the cold, and 0.17 eV at 300 K. The classical barrier to capture and the Huang–Rhys factor are too sensitive to the small forces that were left on the initial structure to be given. Any error in HSE06's gap passes into these energies. Stiff modes rule the phonons' mean energy, so a Huang–Rhys factor made from it would be a lower bound. This isn't the light of a transition within Mn's own d or f shells, which wasn't calculated. In our one test, HSE06 put the emission of C in GaN 0.6 eV too low.", "The functionals r²SCAN, HSE06 and DD-RSH-CAM agree that this defect can turn positive (a donor level), and that it is stable at a charge of +2, +1 and 0. A level counts here however deep it is, and needn't dope the crystal. Further charges may be stable in DD-RSH-CAM. Of the levels that can be compared, (+1/0) differs most: r²SCAN and HSE06 put it 65% and 83% of the way up their gaps, and differ by 18% of the gap. Levels that aren't settled in DD-RSH-CAM are left out of this comparison, and the functionals may differ more on those. These results aren't independent: each hybrid starts from r²SCAN's structures and spins and tries no other charge, and r²SCAN takes HSE06's band edges.", "The remaining notes are on the crystal's structure and ground state.", "At its size, the gap in r²SCAN is typically 20 to 40% too narrow, by our tests, and can be under half the real one."]}, "run_times": {"this_property": ["Our DFT code, r²SCAN single point (2 atoms, 6×6×6 k-mesh): 5 s on 4 vCPUs (Intel Xeon).", "Our DFT code, HSE06 single point with band energies (2 atoms, 7×7×7 k-mesh, bands at 3 k-points): 4 s on 16 vCPUs (Intel Xeon).", "Our DFT code, r²SCAN single point with band energies (2 atoms, 432 k-points, bands at 4 k-points): 5 s on 4 vCPUs (Intel Xeon).", "Our DFT code, r²SCAN DFPT Γ-point phonons, permittivity and Born charges with their ground state (2 atoms, 7×7×7 k-mesh, 12×12×12 k-mesh for the density and further k-points of its own for the field's response): 14 s on 4 vCPUs (Intel Xeon).", "pydefect, finite-size charge corrections, 30 runs: 1 to 3 s each on 4 vCPUs (AMD EPYC), summing to 61 s.", "Our DFT code, HSE06 single point of the perfect supercell for the step to the valence-band top (54 atoms, 1 k-point): 28 s on 16 vCPUs (Intel Xeon).", "Our DFT code, HSE06 single point with band edges for the step to the valence-band top (2 atoms, 576 k-points): 12 s on 16 vCPUs (Intel Xeon).", "Its runs, timed or not, include those on the perfect crystal, and the semilocal search for the defect's structures."]}}